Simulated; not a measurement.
{"material": "amorphous As₉S₈₅Se₆", "nominal_atomic_percent": {"As": 9.0, "S": 85.0, "Se": 6.0}, "how_its_cells_were_made": "A learned potential (a NEP) cooled 6 melts of about 100 atoms (starting temperature 1200 K) at 0.7 K/ps, under 0.3 GPa, and another, PET-MAD, annealed them. VASP, in r²SCAN+rVV10 without spin, then relaxed each glass's atoms and volume at 0 K. The melts were cooled under a load, which was chosen to bring six trial glasses near their measured densities. So fast a quench leaves more disorder than a real glass has, and the composition may really crystallise or unmix.", "cells": 6, "density": {"method": "The volume that VASP's r²SCAN+rVV10 gave after the learned potential's quench.", "known_error": "It was about 4% under the measured density in 32 chalcogenide glasses and films.", "g_per_cm3": 2.35}, "thermal_conductivity": {"method": "Calculated by the harmonic theory of Allen and Feldman, in r²SCAN+rVV10 without spin, by our plane-wave PAW DFT code. That relaxed each cell's atoms again at its volume, to 0.003 eV/Å, and found its force constants by perturbation theory, at 300 eV and Γ. They were interpolated to 4×4×4 wavevectors, with the long-ranged forces of the Born charges. Those forces are left out in cells 3, 4, 5 and 6, where the filled and empty levels at that k-point, which may be a defect's, lie within 0.5 eV, and the levels there are smeared by 0.05 eV. A mode's diffusivity sums its couplings to the others by the heat flux, and we gave that sum's delta function a Gaussian's standard deviation of 0.57 to 0.64 meV, which is four spacings of the lower half of the modes. The modes have Bose–Einstein statistics, and the structure is frozen at every temperature. Anharmonicity, the long free paths of sound waves, any electrons' heat and a film's interfaces are left out.", "known_error": "It usually reads low, and it failed its check on changes. For about 35 chalcogenide glasses and films at room temperature, it gave a median of about 0.75 of the measured value, and 0.6 to 1.15 for eight in ten. Most bulk selenides read about 0.7, as did Ge₂Sb₂Te₅, the best-measured film, while one laboratory's films and two Te-rich glasses mostly read high. It followed the changes among bulk Ge–Ga–Se glasses, but among like tellurides it did worse than assuming none. Other temperatures are unchecked, and many such glasses soften or crystallise below 600 K.", "numerical_tests": "In tests on about ten chalcogenide cells, another k-point moved the value at 300 K by up to 4%, and the recommended 500 eV by about 1% at most. Leaving out the Born charges' forces lowered it by 2 to 6%. VASP's force constants, with our own sum, gave 7% more in one cell. Twice the atoms moved GeSe₂'s by −1 ± 3%.", "cautions": ["Some of these results are doubtful; see the notes after them."], "at_300_k_w_per_m_k": 0.155, "its_standard_error_over_the_cells": 0.003, "by_cell_at_300_k_w_per_m_k": {"1": 0.162, "2": 0.15, "3": 0.16, "4": 0.16, "5": 0.146, "6": 0.154}, "thermal_diffusivity_at_300_k_mm2_per_s": 0.116, "by_temperature_w_per_m_k": {"100 K": 0.14, "150 K": 0.148, "200 K": 0.152, "250 K": 0.154, "300 K": 0.155, "400 K": 0.157, "500 K": 0.157, "600 K": 0.158}, "notes_on_the_results": {"cautions": ["In cells 3, 5 and 6, some interpolated modes away from Γ are imaginary, and are left out."]}}, "minimum_thermal_conductivity": {"method": "Cahill and Pohl's formula, for comparison, with the speeds of sound from Voigt's averages of VASP's r²SCAN+rVV10 elastic constants. For those a learned potential proposed how the ions follow a strain.", "known_error": "It reads high. For about 35 chalcogenides, the value at 300 K was a median 1.3 times the measured one, and 1.1 to 2.1 for eight in ten. Such cells' Young's moduli average about 14% under the measured ones, so the speeds are probably a little low.", "longitudinal_and_transverse_speeds_km_per_s": [2.41, 1.3], "at_300_k_w_per_m_k": 0.3, "at_high_temperature_w_per_m_k": 0.31}, "thermodynamics": {"method": "Our harmonic sums over the same r²SCAN+rVV10 modes of our DFT code, at constant volume.", "known_error": "They weren't checked against measurements. They leave out anharmonicity, expansion, the glass transition and the configurational entropy.", "heat_capacity_j_per_g_k": {"100 K": 0.348, "150 K": 0.442, "200 K": 0.504, "250 K": 0.543, "300 K": 0.569, "400 K": 0.599, "500 K": 0.614, "600 K": 0.623}, "vibrational_entropy_at_300_k_j_per_k_and_mole_of_atoms": 33.8, "zero_point_energy_mev_per_atom": 40.7}, "vibrations": {"method": "Our sums over the same harmonic r²SCAN+rVV10 modes and Allen–Feldman diffusivities of our DFT code, with the cells pooled. A participation ratio is 1 where all atoms share a mode's energy equally.", "known_error": "They weren't checked against measurements. In four cells of various glasses, VASP's wavenumbers agreed within about 5 cm⁻¹ (root mean square). So small a cell describes the lowest band poorly, and overstates a localised mode's participation ratio.", "columns": ["per cent of the modes", "their mean diffusivity in mm²/s", "per cent of the conductivity at 300 K", "their mean participation ratio at Γ", "per cent of the infrared intensity at Γ, by the Born charges of cells 1 and 2"], "by_wavenumber_per_cm": {"0 to 50": [13.0, 0.349, 43.9, 0.44, 0.5], "50 to 100": [18.8, 0.193, 34.9, 0.45, 2.0], "100 to 150": [12.2, 0.105, 12.1, 0.34, 4.2], "150 to 200": [9.5, 0.053, 4.6, 0.23, 4.5], "200 to 250": [9.2, 0.029, 2.3, 0.15, 7.9], "250 to 300": [4.6, 0.007, 0.3, 0.06, 7.1], "300 to 350": [6.2, 0.012, 0.6, 0.07, 35.1], "350 to 400": [8.5, 0.011, 0.7, 0.08, 16.9], "400 to 450": [6.4, 0.006, 0.2, 0.06, 8.6], "450 to 500": [9.3, 0.005, 0.3, 0.05, 10.8], "500 to 550": [2.1, 0.002, 0.0, 0.03, 2.3], "550 to 600": [0.1, 0.0, 0.0, 0.02, 0.0], "600 to 650": [0.2, 0.0, 0.0, 0.02, 0.0]}}, "run_times": ["r²SCAN+rVV10 relaxation, perturbation theory with a field and Allen–Feldman sums in our DFT code, 2 runs (97 to 104 atoms): 389 to 612 s each on 16 vCPUs (AMD EPYC).", "r²SCAN+rVV10 relaxation, perturbation theory and Allen–Feldman sums in our DFT code, 4 runs (97 to 103 atoms): 449 to 705 s each on 16 vCPUs (AMD EPYC)."]}